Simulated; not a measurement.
{"formula": "Cs2K3PuO6", "space_group": "C2/m", "property": "effective masses", "method": {"name": "r²SCAN without spin–orbit coupling or phonons, as the bare bands' conductivity masses, averaged over each edge's carriers at 300 K", "program": "The DFT code and BoltzTraP2 26.3.1"}, "notes": ["A carrier's mass is the harmonic mean over directions.", "The distance to the next band is the least at one k-point, among the states within 0.1 eV of the edge.", "A density-of-states mass is that of one band with both spins which would hold as many carriers.", "The moments are held in their order, which a real crystal may have lost at 300 K. Another order, even of nearly the same energy, can halve or double a heavy mass.", "In reality an actinide's 5f bands are much changed by spin–orbit coupling and by correlation, which are left out, so the figures for any edge that is made of them are only a rough guide.", "Coordinates of k are in the reciprocal axes of the conventional cell.", "The remaining notes are on the crystal's structure and ground state.", "A partly filled 5f shell has several states in r²SCAN, and a calculation can end in one that is up to 0.1 eV per atom above the lowest, with another gap and another ranking of the magnetic orders.", "r²SCAN puts the filled 5f levels of plutonium too high and the empty ones too low, so the real gap may be much wider than r²SCAN's, as it was by 1.5 to 2 eV in our tests of three dioxides.", "With spin–orbit coupling a gap in r²SCAN is usually too narrow, so it needn't be nearer the real one than the gap without.", "r²SCAN can choose the wrong magnetic order, or give one to a crystal that really has none."], "caution": "Some of these results are doubtful; see the notes after them.", "values": {"electron_mass_mₑ": 24, "electron_masses_by_direction_mₑ": {"at 3° from [10−1]": 15, "at 9° from [101]": 28, "along b": 38}, "electron_density_of_states_mass_mₑ": 11, "effective_density_of_conduction_states_at_300_K_per_cm3": 9.4e+20, "conduction_bottom_at": "zone-boundary point k = (0, 1, 0)", "distance_to_the_next_conduction_band_of_its_spin_eV": 0.0, "distance_to_the_conduction_bottom_of_the_other_spin_eV": 0.17, "hole_mass_mₑ": 7.0, "hole_masses_by_direction_mₑ": {"along b": 4.6, "at 9° from the normal to the bc plane": 6.3, "at 9° from c": 17}, "hole_density_of_states_mass_mₑ": 9.5, "effective_density_of_valence_states_at_300_K_per_cm3": 7.3e+20, "valence_top_at": "zone-boundary point k = (0.5, 0.5, −0.5)", "distance_to_the_next_valence_band_of_its_spin_eV": 0.01, "distance_to_the_valence_top_of_the_other_spin_eV": 0.04}, "structure": {"cell": {"a": 6.999, "b": 12.221, "c": 6.352, "beta": 112.85}, "sites": [["Cs", "4g", 0, 0.1693, 0], ["K", "2c", 0, 0, 0.5], ["K", "4h", 0, 0.3497, 0.5], ["Pu", "2b", 0, 0.5, 0], ["O", "4i", 0.3266, 0, 0.1878], ["O", "8j", 0.1842, 0.3834, 0.2084]], "relaxed_in": "r²SCAN", "starting_structure": "a calculated one from the Alexandria database"}, "ground_state": {"method": "r²SCAN", "program": "dft", "energy_above_hull_meV_per_atom": 29, "magnetic_order": "ferromagnetic", "kind_of_order_is_decided_in_this_method": false}, "notes_on_the_results": {"notes": ["The remaining notes are on the crystal's structure and ground state.", "The ground state's moments on plutonium are the spins alone, without the orbital moments that spin–orbit coupling brings. The real moments on plutonium, and their order, may be quite different, or they may vanish.", "The magnetic order is undecided, since the lowest states are too close to rank with confidence."], "on_the_method": {"known_error": "We have no test on magnets or on bands as narrow as its electrons' and holes', whose masses depend strongly on the functional, and whose real carriers often hop as small polarons."}}, "run_times": {"this_property": ["r²SCAN single point with band energies, 5 runs (12 atoms, 180 k-points, spin-polarised): from 32 s (bands at 107 k-points) to 59 s (bands at 296 k-points) on 16 vCPUs (Intel Xeon), summing to 3.8 min.", "BoltzTraP2, band interpolation and Boltzmann transport (12 atoms, 20 bands, 443 irreducible k-points): 11 s on 4 vCPUs (AMD EPYC).", "Together these used 62 vCPU-minutes."]}}